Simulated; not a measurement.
{"formula": "FeAu2", "space_group": "C2/m", "property": "Bader charges", "method": {"name": "r²SCAN, with Bader's analysis of the density", "program": "our DFT code", "known_error": "In our tests on over 100 crystals, our DFT code's and VASP's mean charges of an element differed by 0.01 e in the median, and by about 0.3 e at most, in perchlorates, where our DFT code's match a calculation with all the electrons."}, "notes": ["Sites are numbered by element in the order of the structure's list, and are given only where an element's atoms differ by 0.05 e or more.", "A Bader charge is not an oxidation state: in a salt it's usually smaller, and in an alloy it also counts how the atoms share the space.", "Our own script averages the atoms' charges, and gives any maximum of the density on a bond between two like atoms of a non-metal or metalloid to those atoms.", "Electrons between the atoms, as in an electride, count as an atom's unless the density has a maximum there.", "The values leave out spin–orbit coupling.", "The remaining notes are on the crystal's structure and ground state.", "r²SCAN puts the magnetic metals Cr, Fe and Co too low in energy beside many of their compounds, so one that has been made can seem unstable, most of all where that element is among its competing phases.", "r²SCAN can give a metal moments that are too large, or that the real one lacks, and can choose the wrong order."], "caution": "The crystal's structure or ground state is in some doubt; see the notes after the results.", "values": {"mean_charges_e": {"Fe": 0.63, "Au": -0.32}, "charges_of_unlike_sites_e": {"Au1": -0.21, "Au2": -0.42}, "mean_basin_volumes_Å3": {"Fe": 11.0, "Au": 18.4}}, "structure": {"cell": {"a": 9.449, "b": 2.955, "c": 7.405, "beta": 112.45}, "sites": [["Fe", "4i", 0.1857, 0, 0.0789], ["Au", "4i", 0.1663, 0, 0.5951], ["Au", "4i", 0.4947, 0, 0.7807]], "relaxed_in": "r²SCAN", "starting_structure": "a calculated one from the Alexandria database"}, "ground_state": {"method": "r²SCAN", "program": "our DFT code", "energy_above_hull_meV_per_atom": 50, "magnetic_order": "antiferromagnetic", "kind_of_order_is_decided_in_this_method": false}, "notes_on_the_results": {"notes": ["The remaining notes are on the crystal's structure and ground state.", "The magnetic order is undecided, since the lowest states are too close to rank with confidence."]}, "run_times": {"this_property": ["Our DFT code, r²SCAN single point with Bader charges (12 atoms, 480 k-points, spin-polarised): 2.5 min on 16 vCPUs (Intel Xeon)."]}}